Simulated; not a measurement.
{"formula": "Zr4GeP", "space_group": "P4/mcc", "property": "optical response and colour of a metal", "method": {"name": "r²SCAN", "program": "dft", "known_error": "In our tests on 21 metals, its reflectance near 633 nm missed the measured one by 4 percentage points in the median, but by 19 to 28 in copper, TiN and AuAl₂, and in an earlier test by 38 in VN."}, "notes": ["The spectrum is that of independent particles, without local fields or spin–orbit coupling. The free electrons' damping isn't calculated, but taken as 0.1 eV. The transitions between bands are smeared by 0.1 eV, and their lifetimes, which would smooth peaks and dips, are left out.", "A reflectance is a flat surface's at normal incidence, and the colour is that of its mirror reflection in daylight. They and ε are means over polarisations. The film is free-standing and has that mean ε, and the sunlight is AM1.5G. The sphere is far smaller than the wavelength, and a value for a range is a mean over photon energy.", "The lowest plasmon is taken as the first energy at which ε₁ rises through zero with an ε₂ under 2, or under 5 if that zero is sharp. The strongest peak of energy loss can lie far higher. Over 8 eV ε₁ often grazes zero, so the plasmon can be many eV wide, and another zero could have counted. Its energy hasn't been tested against measurement."], "values": {"unscreened_plasma_energy_of_free_electrons_eV": 3.32, "least_unscreened_plasma_energy_over_polarisations_eV": 1.86, "polarisation_of_plasmon_and_onset": "along c", "lowest_plasmon_eV": 17.73, "interband_onset_eV": null, "reflectance_percent": {"450 nm": 48, "550 nm": 52, "633 nm": 55, "650 nm": 56}, "permittivity_at_633_nm": {"ε1": 0.75, "ε2": 20}, "interband_ε2": {"0.5 eV": 56, "0.75 eV": 35, "1 eV": 34, "1.25 eV": 30, "1.5 eV": 27, "2 eV": 19, "3 eV": 15, "5 eV": 11}, "colour_CIELAB": {"L*": 77, "a*": 2, "b*": 3, "C*": 4}, "sunlight_absorbed_by_an_opaque_piece_percent": 44, "daylight_through_a_10_nm_film_percent": 24, "width_of_hyperbolic_range_eV": 0.0, "absorption_of_a_small_sphere_in_water_um2_per_um3": {"400 to 700 nm": 14, "700 to 1350 nm": 4.3}, "mean_interband_ε2_from_800_to_2500_nm": 34}, "structure": {"cell": {"a": 6.541, "c": 5.394}, "sites": [["Zr", "8m", 0.1644, 0.3465, 0], ["Ge", "2a", 0, 0, 0.25], ["P", "2c", 0.5, 0.5, 0.25]], "relaxed_in": "r²SCAN", "starting_structure": "a calculated one from the Alexandria database"}, "ground_state": {"method": "r²SCAN", "program": "dft", "energy_above_hull_meV_per_atom": 16, "magnetic_order": "none"}, "notes_on_the_results": {"notes": ["The free electrons' plasma energy is 3.32 eV (1.9 across c and 5.1 along c). The plasmon is given for light polarised along c, where the crystal conducts best. That polarisation's ε₁ first rises through zero at 2.47 eV, but with an ε₂ of 13 that is too damped to count as a plasmon. The lowest zero that is sharp, or has little loss, is the plasmon at 17.73 eV.", "For light polarised along c, the ε₂ of the transitions between bands is already over 1 at 0.3 eV, the lowest energy that is looked at, so no onset is given. A clear window, in which it stays under 1 just above the plasmon, is looked for only where the plasmon lies under 5 eV.", "At 633 nm, by axis, ε is 4.3 + 22i across c and −6.5 + 16i along c. Depending on the polarisation, it reflects 53% across c and 59% along c, a contrast of 7 points by the unrounded values.", "The absorption of a small sphere of it in water has no strong, clear peak between 0.5 and 5 eV, but rises to 43 μm² per μm³ by 5 eV. The sphere's plasmon needs ε₁ near −3.5 and a small ε₂.", "From 0.3 eV, the lowest energy that is looked at, to 2.46 eV, ε₁ is negative for one polarisation and positive for another, and that is the widest of several such stretches. But to count as hyperbolic it has to be larger in size than ε₂ in both, and no such range is 0.05 eV wide. Within that stretch it comes nearest at 1.32 eV, where ε is 14 + 28i across c and −17 + 34i along c."]}, "run_times": {"this_property": ["r²SCAN single point with independent-particle optics (12 atoms, 250 k-points, 177 bands, k·p interpolation between the k-points): 2.1 min on 4 vCPUs (AMD EPYC)."]}}